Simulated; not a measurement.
{"formula": "Fr2RbCeCl6", "space_group": "Fm-3m", "property": "band gap", "method": {"name": "HSE06, without phonons or spin–orbit coupling", "program": "dft", "known_error": "We have no test on such magnets, and in our tests on 44 magnetic insulators of 3d metals HSE06 missed the measured gap by 0.7 eV on average."}, "notes": ["Spin–orbit coupling, which is left out, splits a partly filled f shell, and may change this gap markedly.", "The remaining notes are on the crystal's structure and ground state.", "Nearly all the compounds of Fr from which the hull is built are copies of like elements' compounds, so a missing competing phase is likelier than usual.", "r²SCAN+U can choose the wrong magnetic order, or give one to a crystal that really has none."], "caution": "Some of these results are doubtful; see the notes after them.", "values": {"band_gap_eV": 4.33, "gap_type": "direct", "valence_top_at": "Γ", "conduction_bottom_at": "Γ", "least_direct_gap_eV": 4.33, "band_gap_with_spin_orbit_eV": null, "sizes_of_the_largest_moments_within_atomic_spheres_μB": {"Ce": 0.98}}, "structure": {"cell": {"a": 11.696}, "sites": [["Fr", "8c", 0.25, 0.25, 0.25], ["Rb", "4a", 0, 0, 0], ["Ce", "4b", 0.5, 0.5, 0.5], ["Cl", "24e", 0.2653, 0, 0]], "relaxed_in": "r²SCAN+U (U = 1 eV on Ce)", "starting_structure": "a guess, made by putting other elements into another crystal's structure, with its cell estimated from like compounds, by learned potentials and a fit to DFT's volumes"}, "ground_state": {"method": "r²SCAN+U", "program": "dft", "energy_above_hull_meV_per_atom": 27, "band_gap_eV": 2.17, "band_gap_with_spin_orbit_eV": 2.1, "magnetic_order": "ferromagnetic", "kind_of_order_is_decided_in_this_method": false}, "notes_on_the_results": {"notes": ["Both edges belong to the majority spin.", "The valence bands are as high at X, to within 0.01 eV.", "HSE06's state is the lower of two that were found with the d or f orbitals filled differently, by 162 meV per atom.", "HSE06 with spin–orbit coupling isn't set up here for magnets. The change that the coupling makes in r²SCAN+U would leave a gap of 4.26 eV, but what it does to this partly filled shell there needn't hold in HSE06.", "The remaining notes are on the crystal's structure and ground state.", "The magnetic order is undecided, since the lowest states are too close to rank with confidence. The spins lie 8.3 Å or more apart and hardly couple, so they would be paramagnetic at all but the lowest temperatures."]}, "run_times": {"this_property": ["HSE06 single point with band energies, 2 runs (10 atoms, 16 k-points, bands at 2 k-points, spin-polarised): 79 s to 1.7 min each on 32 vCPUs (Intel Xeon).", "PBEsol+U single point, 2 runs (10 atoms, 2×2×2 k-mesh, spin-polarised): 13 to 18 s each on 4 vCPUs (Intel Xeon).", "PBEsol+U search for the lowest filling of the orbitals (10 atoms, 2×2×2 k-mesh, spin-polarised, light settings): 32 s on 4 vCPUs (Intel Xeon).", "Together these used 1.7 vCPU-hours."]}}